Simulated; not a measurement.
{"formula": "K4PH", "space_group": "C2/c", "property": "effective masses", "method": {"name": "r²SCAN+rVV10 without spin–orbit coupling or phonons, as the bare bands' conductivity masses, averaged over each edge's carriers at 300 K", "program": "The DFT code and BoltzTraP2 26.3.1", "known_error": "We have no test on bands as narrow as its holes', whose masses depend strongly on the functional, and whose real carriers often hop as small polarons, while in our tests the electrons' masses of 12 semiconductors were 8% off HSE06's."}, "notes": ["A carrier's mass is the harmonic mean over directions.", "The distance to the next band is the least at one k-point, among the states within 0.1 eV of the edge.", "Coordinates of k are in the reciprocal axes of the conventional cell."], "caution": "Some of these results are doubtful; see the notes after them.", "values": {"electron_mass_mₑ": 0.78, "electron_masses_by_direction_mₑ": {"at 2° from c": 0.39, "along b": 1.3, "at 2° from the normal to the bc plane": 1.9}, "electron_density_of_states_mass_mₑ": 1.3, "effective_density_of_conduction_states_at_300_K_per_cm3": 3.9e+19, "conduction_bottom_at": "near k = (0.25, 0, 0.01)", "distance_to_the_next_conduction_band_eV": 0.54, "hole_mass_mₑ": 4.0, "hole_masses_by_direction_mₑ": {"along b": 2.2, "at 10° from the normal to the ab plane": 5.0, "at 10° from a": 9.5}, "hole_density_of_states_mass_mₑ": 8.2, "effective_density_of_valence_states_at_300_K_per_cm3": 5.9e+20, "valence_top_at": "near k = (0.25, 1, 0.16)", "distance_to_the_next_valence_band_eV": 0.0}, "structure": {"cell": {"a": 9.632, "b": 15.564, "c": 7.085, "beta": 128.26}, "sites": [["K", "8f", 0.1411, 0.2063, 0.1222], ["K", "8f", 0.2313, 0.4729, 0.2595], ["P", "4e", 0, 0.6319, 0.25], ["H", "4e", 0, 0.0769, 0.25]], "relaxed_in": "r²SCAN+rVV10", "starting_structure": "a calculated one from the Alexandria database"}, "ground_state": {"method": "r²SCAN+rVV10", "program": "dft", "energy_above_hull_meV_per_atom": 56, "magnetic_order": "none"}, "notes_on_the_results": {"notes": ["HSE06 puts the valence top at zone-boundary point k = (0, 1, 0), so the holes' masses may differ from these.", "The remaining notes are on the crystal's structure and ground state.", "At its size, the gap in r²SCAN+rVV10 is typically 20 to 40% too narrow, by our tests, and can be under half the real one."]}, "run_times": {"this_property": ["r²SCAN+rVV10 single point with band energies, 6 runs (12 atoms, 60 k-points): from 4 s (bands at 48 k-points) to 19 s (bands at 320 k-points) on 16 vCPUs, summing to 67 s.", "r²SCAN+rVV10 single point with band energies (12 atoms, 60 k-points, bands at 2 k-points): 13 s on 4 vCPUs (Intel Xeon).", "BoltzTraP2, band interpolation and Boltzmann transport (12 atoms, 7 bands, 560 irreducible k-points): 26 s on 4 vCPUs (AMD EPYC).", "Together these used 20 vCPU-minutes."]}}